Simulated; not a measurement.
{"formula": "SrRh3", "space_group": "R-3m", "property": "plasma frequency and Fermi velocity", "method": {"name": "r²SCAN", "program": "The DFT code and BoltzTraP2 26.3.1", "known_error": "In our tests on 28 metals, its plasma frequencies missed the measured ones by 13% in the median and were mostly too high, most of all in the magnets Fe and FeSn, at 1.7 and 2.6 times the measured."}, "notes": ["BoltzTraP2 interpolated the bands from 663 irreducible k-points. The sums over the Fermi surface are at 300 K, without spin–orbit coupling. The plasma frequency is Drude's, unscreened. All electrons are taken to have one mean free path λ, which isn't calculated. Correlations that make electrons heavier are left out."], "values": {"plasma_frequency_eV": 3.07, "rms_fermi_velocity_1e5_m_per_s": 2.58, "resistivity_times_mean_free_path_1e-16_ohm_m2": 15.2, "lowest_plasma_frequency_eV": 1.91, "highest_plasma_frequency_eV": 3.51, "resistivity_times_mean_free_path_along_best_axis_1e-16_ohm_m2": 12.1, "resistivity_times_mean_free_path_along_worst_axis_1e-16_ohm_m2": 31.6}, "structure": {"cell": {"a": 5.381, "c": 26.221}, "sites": [["Sr", "3a", 0, 0, 0], ["Sr", "6c", 0, 0, 0.1403], ["Rh", "3b", 0, 0, 0.5], ["Rh", "6c", 0, 0, 0.3312], ["Rh", "18h", 0.1628, 0.8372, 0.4128]], "relaxed_in": "r²SCAN", "starting_structure": "a calculated one from the Alexandria database"}, "ground_state": {"method": "r²SCAN", "program": "dft", "energy_above_hull_meV_per_atom": 31, "magnetic_order": "none"}, "notes_on_the_results": {"notes": ["The plasma frequency is 3.51 eV in the ab plane and 1.91 along c, with a root mean square of 3.07. On their own k-mesh, these sums have 0.99 states per eV and atom at the Fermi level.", "The resistivity times λ is 12.1 × 10⁻¹⁶ Ω m² in the ab plane and 31.6 along c, with a harmonic mean of 15.2."]}, "run_times": {"this_property": ["r²SCAN single point with band energies (12 atoms, 242 k-points, bands at 48 k-points): 32 s on 4 vCPUs (Intel Xeon).", "r²SCAN single point with band energies, 6 runs (12 atoms, 242 k-points): from 14 s (bands at 290 k-points) to 79 s (bands at 663 k-points) on 16 vCPUs, summing to 3.1 min.", "BoltzTraP2, band interpolation and Boltzmann transport, 4 runs (12 atoms, 14 bands): from 3 s (48 irreducible k-points) to 10 s (663 irreducible k-points) on 4 vCPUs (Intel Xeon), summing to 22 s.", "Together these used 53 vCPU-minutes."]}}